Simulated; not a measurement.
{"material": "amorphous B₀.₈Ti₀.₂O₁.₆ on 4H-SiC", "family": "amorphous insulators on GaN and silicon carbide", "design": {"channel": "4H-SiC", "host": "B", "guest": "Ti", "share": 0.2, "nitrogen": 0}, "what": "one cell of amorphous B₀.₈Ti₀.₂O₁.₆", "formula": "Ti10B40O80", "method": "Quenched from the melt with the learned potential PET-MAD, which also gave the vibrations, and relaxed with its cell in r²SCAN (our DFT code). The gap with vibrations is from one snapshot, so its difference from the gap at rest is noisy. A gap is at Γ. It passes over one filled level for every 20 anions, and up to as many empty ones that are spread over fewer than ten atoms. The optical permittivity is from r²SCAN in VASP.", "check_against_measurements": {"summary": "Barriers for holes were compared with 18 photoemission values from three groups, mostly of simple oxides on GaN. A change of insulator within one group's values was 0.63 eV off, against 1.03 eV for predicting no change, but among the metal oxides alone it was hardly better than predicting no change. Barriers for electrons failed the same check (1.6 eV off, no better than no change), and oxynitrides, the interface's own dipole and the other properties are unchecked.", "properties": {"barrier for holes": {"bar": "missed, with an error in a change of 0.63 eV, where 0.5 was allowed and predicting no change gives 1.03", "least_change_taken_as_resolved": "0.65 eV"}}, "failed": {"barrier for electrons": "an error in a change of 1.63 eV, against a bar of 0.50 and 1.60 for predicting no change"}}, "known_limit": "Against 12 measured cases on GaN and SiC, ten of this method's conduction edges were within about 0.8 eV, as often high as low. MgO's was about 3 eV too low, and that of an oxide of Al and Ti 1.5 eV too high. So a change in the barrier for electrons between insulators was no better than predicting none.", "caveats": ["By our own rule, a cell is partly crystallised if its cations' strongest Bragg peak is over half a perfect crystal's. Glassy ones have 0.15 to 0.4 of it, and some lie between.", "The hybrid's gaps of these glasses can miss those of real films by about 2 eV either way. Silica's is 9.9 eV against a measured 8.9 (Afanas'ev and Stesmans, 2000), and MgO's barriers on GaN are 2.3 eV for holes and 0.1 for electrons, against a measured 1.2 and 2.8 (Supardan and colleagues, 2019)."], "quench_ps": 14.1, "partly_crystallised": false, "density_g_cm3": 1.954, "optical_permittivity_zz": 2.454, "gap_ev": {"r2scan": 3.776, "hse06": 5.091, "dielectric_dependent_pbe0": 7.524, "dielectric_dependent_pbe0_with_vibrations": 7.192}, "cations": {"B": {"anions_around": 3.05, "median_bond_angstrom": 1.369}, "Ti": {"anions_around": 4.9, "median_bond_angstrom": 1.847}}, "largest_force_left_ev_angstrom": 0.049, "structure_from_learned_potential": {"lattice_angstrom": [[12.306, 0.0, 0.0], [0.0, 12.306, 0.0], [0.0, 0.0, 12.306]], "sites_fractional": [["O", 0.3916, 0.1875, 0.6466], ["O", 0.9578, 0.7929, 0.8754], ["O", 0.293, 0.9915, 0.8261], ["O", 0.6878, 0.8298, 0.4818], ["B", 0.4624, 0.0697, 0.356], ["O", 0.4438, 0.3103, 0.8818], ["O", 0.3654, 0.8197, 0.2821], ["O", 0.0732, 0.8889, 0.2549], ["O", 0.5948, 0.9894, 0.9518], ["B", 0.2764, 0.7143, 0.5271], ["O", 0.735, 0.2479, 0.1072], ["Ti", 0.3029, 0.0738, 0.7026], ["Ti", 0.3642, 0.5647, 0.719], ["B", 0.6771, 0.8527, 0.2036], ["B", 0.7988, 0.1651, 0.0677], ["B", 0.6869, 0.9999, 0.6497], ["O", 0.2917, 0.3976, 0.0607], ["O", 0.9337, 0.4704, 0.7984], ["B", 0.7024, 0.4045, 0.7671], ["B", 0.0312, 0.983, 0.2959], ["O", 0.0985, 0.4308, 0.7047], ["O", 0.9765, 0.0563, 0.233], ["O", 0.7535, 0.0845, 0.0043], ["O", 0.5537, 0.3214, 0.1279], ["B", 0.9964, 0.1017, 0.4466], ["B", 0.3509, 0.7183, 0.3223], ["O", 0.6459, 0.1006, 0.6401], ["O", 0.4776, 0.0479, 0.4636], ["O", 0.3807, 0.6318, 0.2617], ["O", 0.6085, 0.489, 0.2075], ["O", 0.5595, 0.489, 0.5973], ["B", 0.5899, 0.8976, 0.0161], ["O", 0.0513, 0.567, 0.5262], ["O", 0.4673, 0.6481, 0.6534], ["Ti", 0.6003, 0.4136, 0.4745], ["B", 0.9649, 0.455, 0.2969], ["O", 0.1519, 0.5323, 0.042], ["B", 0.2193, 0.4684, 0.1028], ["O", 0.4544, 0.4838, 0.8021], ["O", 0.9912, 0.3466, 0.3089], ["B", 0.548, 0.3898, 0.2192], ["B", 0.7779, 0.6943, 0.2685], ["O", 0.8675, 0.7166, 0.5408], ["O", 0.5802, 0.1666, 0.0239], ["O", 0.5333, 0.8111, 0.9773], ["O", 0.851, 0.6354, 0.8593], ["B", 0.0301, 0.7415, 0.9425], ["O", 0.4785, 0.8468, 0.795], ["B", 0.1657, 0.6543, 0.8402], ["O", 0.8165, 0.7847, 0.7433], ["O", 0.8785, 0.7135, 0.3116], ["O", 0.754, 0.3713, 0.6751], ["B", 0.5035, 0.3852, 0.8264], ["O", 0.6054, 0.3577, 0.7943], ["B", 0.8307, 0.0176, 0.5156], ["O", 0.7372, 0.7611, 0.1888], ["O", 0.2783, 0.928, 0.4175], ["B", 0.5631, 0.5981, 0.6237], ["O", 0.0389, 0.0079, 0.4038], ["O", 0.7895, 0.9737, 0.6119], ["B", 0.519, 0.9203, 0.7244], ["B", 0.4532, 0.8378, 0.903], ["O", 0.7193, 0.6114, 0.3091], ["O", 0.0273, 0.0063, 0.0569], ["O", 0.5095, 0.1605, 0.3112], ["O", 0.1188, 0.7027, 0.2377], ["O", 0.9991, 0.6954, 0.0385], ["B", 0.0861, 0.7892, 0.3007], ["B", 0.2025, 0.4093, 0.7424], ["O", 0.6633, 0.9, 0.3032], ["O", 0.0776, 0.5986, 0.7968], ["B", 0.7128, 0.9012, 0.4029], ["Ti", 0.9542, 0.6747, 0.4347], ["O", 0.6291, 0.9115, 0.6911], ["O", 0.2558, 0.6215, 0.5896], ["O", 0.1994, 0.1697, 0.7564], ["Ti", 0.7465, 0.7722, 0.6113], ["Ti", 0.1861, 0.4904, 0.5456], ["O", 0.2807, 0.4325, 0.6645], ["B", 0.8741, 0.7392, 0.8247], ["B", 0.1752, 0.146, 0.862], ["B", 0.261, 0.9146, 0.5259], ["O", 0.2105, 0.4822, 0.2137], ["O", 0.6584, 0.6545, 0.6256], ["O", 0.9112, 0.0936, 0.5181], ["O", 0.2417, 0.002, 0.5899], ["Ti", 0.3097, 0.3161, 0.9407], ["O", 0.4326, 0.4073, 0.2513], ["O", 0.9051, 0.4483, 0.5804], ["O", 0.5946, 0.3333, 0.3234], ["B", 0.9696, 0.0727, 0.123], ["B", 0.0342, 0.5016, 0.7689], ["O", 0.2231, 0.389, 0.8459], ["B", 0.6233, 0.2485, 0.088], ["B", 0.8032, 0.4089, 0.5827], ["O", 0.545, 0.2556, 0.4835], ["O", 0.7454, 0.4804, 0.8355], ["O", 0.2703, 0.4612, 0.4349], ["Ti", 0.5068, 0.1276, 0.5852], ["O", 0.1389, 0.7346, 0.9105], ["Ti", 0.0638, 0.6081, 0.1372], ["O", 0.3106, 0.6955, 0.4244], ["O", 0.7881, 0.9846, 0.4189], ["O", 0.237, 0.1895, 0.9461], ["O", 0.4585, 0.0012, 0.6797], ["O", 0.9061, 0.1584, 0.0916], ["O", 0.0642, 0.7699, 0.4092], ["O", 0.19, 0.9443, 0.9842], ["O", 0.5698, 0.5315, 0.3915], ["B", 0.6302, 0.5466, 0.2973], ["B", 0.8443, 0.5308, 0.83], ["B", 0.3481, 0.9163, 0.333], ["O", 0.2617, 0.8128, 0.574], ["B", 0.5487, 0.2441, 0.3704], ["O", 0.9363, 0.5102, 0.3923], ["O", 0.9708, 0.5096, 0.2023], ["O", 0.6327, 0.9049, 0.1174], ["O", 0.7444, 0.4034, 0.4876], ["O", 0.2709, 0.6313, 0.8122], ["O", 0.0431, 0.1994, 0.4237], ["O", 0.403, 0.0037, 0.2914], ["O", 0.3518, 0.8525, 0.9443], ["B", 0.6427, 0.0816, 0.9928], ["B", 0.0308, 0.3062, 0.4049], ["O", 0.0892, 0.0822, 0.8906], ["O", 0.0608, 0.3821, 0.4843], ["B", 0.2765, 0.9291, 0.9155], ["B", 0.9819, 0.4729, 0.4995], ["B", 0.1022, 0.0121, 0.9761], ["Ti", 0.3339, 0.4957, 0.2982]]}, "structure_after_r2scan": {"lattice_angstrom": [[12.006, 0.406, 0.534], [0.406, 12.356, 0.36], [0.534, 0.36, 12.599]], "sites_fractional": [["O", 0.3827, 0.1955, 0.6545], ["O", 0.853, 0.7318, 0.9051], ["O", 0.3067, 0.9878, 0.8543], ["O", 0.7071, 0.8655, 0.4745], ["B", 0.5111, 0.087, 0.3985], ["O", 0.414, 0.2748, 0.8648], ["O", 0.4264, 0.8365, 0.3092], ["O", 0.13, 0.8803, 0.2661], ["O", 0.6407, 0.0096, 0.9558], ["B", 0.2869, 0.7148, 0.5298], ["O", 0.744, 0.2416, 0.1319], ["Ti", 0.3192, 0.0717, 0.7265], ["Ti", 0.319, 0.5534, 0.7122], ["B", 0.6923, 0.8886, 0.2159], ["B", 0.8197, 0.1625, 0.0923], ["B", 0.7158, 0.016, 0.6433], ["O", 0.2687, 0.3874, 0.0395], ["O", 0.8632, 0.4387, 0.7853], ["B", 0.6532, 0.3702, 0.7186], ["B", 0.0973, 0.9803, 0.3032], ["O", 0.0482, 0.3929, 0.7228], ["O", 0.046, 0.0599, 0.2419], ["O", 0.7925, 0.0978, 0.0146], ["O", 0.5541, 0.3186, 0.1415], ["B", 0.0565, 0.0982, 0.4438], ["B", 0.3802, 0.7404, 0.3344], ["O", 0.6752, 0.1188, 0.6441], ["O", 0.5212, 0.0785, 0.5045], ["O", 0.3602, 0.6739, 0.2578], ["O", 0.6257, 0.4849, 0.1792], ["O", 0.5278, 0.5321, 0.5665], ["B", 0.6128, 0.9309, 0.0332], ["O", 0.0369, 0.5563, 0.5296], ["O", 0.4249, 0.6537, 0.6805], ["Ti", 0.5926, 0.4598, 0.4509], ["B", 0.9788, 0.4485, 0.2977], ["O", 0.1291, 0.5374, 0.0161], ["B", 0.2065, 0.4765, 0.0701], ["O", 0.4103, 0.4483, 0.773], ["O", 0.0142, 0.3408, 0.3155], ["B", 0.5477, 0.4047, 0.2096], ["B", 0.7767, 0.6992, 0.2549], ["O", 0.8443, 0.6999, 0.5334], ["O", 0.6085, 0.1832, 0.0244], ["O", 0.5459, 0.852, 0.0122], ["O", 0.7513, 0.5986, 0.8359], ["B", 0.9527, 0.7135, 0.9468], ["O", 0.5273, 0.8689, 0.8249], ["B", 0.0892, 0.6218, 0.8316], ["O", 0.7893, 0.7576, 0.7309], ["O", 0.8647, 0.7171, 0.3122], ["O", 0.7274, 0.3511, 0.6344], ["B", 0.4585, 0.3463, 0.7903], ["O", 0.5567, 0.3125, 0.7279], ["B", 0.879, 0.0185, 0.51], ["O", 0.7078, 0.7788, 0.2128], ["O", 0.3498, 0.9334, 0.4617], ["B", 0.523, 0.6271, 0.6202], ["O", 0.1132, 0.0065, 0.4044], ["O", 0.822, 0.9832, 0.6037], ["B", 0.5514, 0.9463, 0.748], ["B", 0.4812, 0.8523, 0.9275], ["O", 0.7571, 0.5959, 0.2349], ["O", 0.0231, 0.9798, 0.0797], ["O", 0.5281, 0.1839, 0.3425], ["O", 0.101, 0.6989, 0.2293], ["O", 0.9585, 0.6955, 0.0546], ["B", 0.0967, 0.78, 0.2986], ["B", 0.1589, 0.3918, 0.7375], ["O", 0.7272, 0.945, 0.2953], ["O", 0.0044, 0.5567, 0.8123], ["B", 0.76, 0.9273, 0.3965], ["Ti", 0.9413, 0.6688, 0.4259], ["O", 0.6519, 0.9281, 0.6822], ["O", 0.2499, 0.6157, 0.5765], ["O", 0.196, 0.1583, 0.7799], ["Ti", 0.726, 0.7804, 0.6027], ["Ti", 0.1827, 0.4955, 0.5235], ["O", 0.2338, 0.4261, 0.6521], ["B", 0.8011, 0.6965, 0.8219], ["B", 0.161, 0.1253, 0.8821], ["B", 0.2927, 0.9088, 0.5563], ["O", 0.2109, 0.5155, 0.1712], ["O", 0.6101, 0.6931, 0.6135], ["O", 0.9621, 0.0882, 0.511], ["O", 0.274, 0.9852, 0.6296], ["Ti", 0.2732, 0.2973, 0.931], ["O", 0.4315, 0.4505, 0.2228], ["O", 0.8987, 0.4189, 0.5629], ["O", 0.5693, 0.3675, 0.3276], ["B", 0.9954, 0.0608, 0.1482], ["B", 0.9722, 0.4637, 0.7745], ["O", 0.195, 0.3743, 0.835], ["B", 0.6359, 0.2512, 0.1004], ["B", 0.7903, 0.4041, 0.5549], ["O", 0.5488, 0.2933, 0.4958], ["O", 0.6665, 0.4437, 0.7921], ["O", 0.2642, 0.4915, 0.4007], ["Ti", 0.5278, 0.1697, 0.6129], ["O", 0.0542, 0.7119, 0.8842], ["Ti", 0.0536, 0.6105, 0.1321], ["O", 0.3536, 0.7058, 0.4391], ["O", 0.8511, 0.9858, 0.4149], ["O", 0.2008, 0.1757, 0.9665], ["O", 0.4873, 0.0372, 0.7243], ["O", 0.9194, 0.1463, 0.1353], ["O", 0.0573, 0.7573, 0.4036], ["O", 0.1851, 0.8995, 0.9889], ["O", 0.5941, 0.5667, 0.3479], ["B", 0.6567, 0.5507, 0.2499], ["B", 0.7628, 0.4962, 0.805], ["B", 0.421, 0.9223, 0.3734], ["O", 0.2547, 0.8062, 0.581], ["B", 0.5473, 0.2752, 0.389], ["O", 0.9493, 0.5072, 0.3883], ["O", 0.9787, 0.4995, 0.2015], ["O", 0.6466, 0.945, 0.1327], ["O", 0.7396, 0.4402, 0.4648], ["O", 0.1998, 0.603, 0.7949], ["O", 0.0986, 0.1977, 0.422], ["O", 0.4877, 0.0039, 0.34], ["O", 0.3712, 0.8312, 0.9517], ["B", 0.6816, 0.0987, 0.9964], ["B", 0.0639, 0.3022, 0.405], ["O", 0.0841, 0.0502, 0.9072], ["O", 0.0803, 0.3787, 0.4791], ["B", 0.286, 0.9062, 0.9285], ["B", 0.9837, 0.4617, 0.4942], ["B", 0.0971, 0.9761, 0.9914], ["Ti", 0.3191, 0.5349, 0.2625]]}, "run_times": ["r²SCAN and HSE06 on the channel's crystal in our DFT code (8 atoms): 8 s on 16 vCPUs (Intel Xeon).", "melt, quench and vibrations of the glass with PET-MAD, 6 runs (130 atoms): 1,421 to 1,975 s each on 4 vCPUs (Intel Xeon).", "r²SCAN relaxation of the glass in our DFT code, 6 runs (130 atoms): 247 to 1,695 s each on 16 vCPUs (AMD EPYC, Intel Xeon).", "levels of the glass in our DFT code, once with HSE06 and twice with dielectric-dependent PBE0, 6 runs (130 atoms): 277 to 676 s each on 16 vCPUs (AMD EPYC).", "melt and quench of the insulator on the channel with PET-MAD, 10 runs (297 atoms): 722 to 1,827 s each on 16 vCPUs (AMD EPYC, Intel Xeon).", "r²SCAN relaxation of the stack in our DFT code, 10 runs (393 atoms): 188 to 822 s each on 16 vCPUs (AMD EPYC, Intel Xeon)."]}